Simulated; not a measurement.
{"formula": "CuInS2", "space_group": "I-42d", "property": "sound speeds, the Debye temperature, and rough estimates of the thermal conductivity", "method": {"name": "Christoffel's equation for sound, starting from the crystal as relaxed in optB88-vdW", "program": "VASP 6.6.1", "run_in": "optB88-vdW", "by_quantity": ["Debye temperature, longitudinal speed of sound, transverse speed of sound: optB88-vdW, from the elastic constants"], "in_general": "The elastic constants, from strained cells in the ground state's own method, give the speeds and the Debye temperature. Cahill's model gives the conductivity of a glass, and Slack's formula a rough one for the crystal, with no scattering calculated and the anharmonicity guessed from Poisson's ratio. In our test on 51 measured crystals, with r²SCAN's elastic constants, Slack's was typically off by a factor of 2.6, either way. The ground state's own program gives the stresses. Our own scripts fit the elastic constants to them, and apply the published formulas."}, "values": {"longitudinal_sound_speed_of_a_polycrystal_in_km/s": 4.61, "shear_sound_speed_of_a_polycrystal_in_km/s": 2.28, "Debye_mean_of_the_sound_speeds_in_km/s": 2.53, "highest_sound_speed_in_any_direction_in_km/s": 4.93, "lowest_sound_speed_in_any_direction_in_km/s": 1.73, "acoustic_impedance_of_a_polycrystal_in_MRayl": 21.3, "Debye_temperature_from_the_elastic_constants_in_K": 269, "least_lattice_thermal_conductivity_at_300_K_by_Cahill's_model_in_W/(m_K)": 0.61, "lattice_thermal_conductivity_at_300_K_by_Slack's_formula_in_W/(m_K)": null}, "structure": {"cell": {"a": 5.572, "c": 11.234}, "sites": [["Cu", "4a", 0, 0, 0], ["In", "4b", 0, 0, 0.5], ["S", "8d", 0.2203, 0.25, 0.125]], "relaxed_in": "optB88-vdW", "starting_structure": "a measured one from the Crystallography Open Database"}, "notes_on_the_results": {"notes": ["Sound, from the elastic constants by VASP's optB88-vdW: in a polycrystal 4.61 km/s lengthwise and 2.28 in shear, from a bulk modulus of 66.2 GPa, a shear modulus of 24.0 GPa and a density of 4.62 g/cm³. Its acoustic impedance is 21.3 MRayl.", "The three waves' speeds in km/s are 4.27, 2.76 and 2.70 along a; 4.31, 2.76 and 2.76 along c. Over all directions they range from 1.73 to 4.93.", "Debye temperature: 269 K, from a mean speed of 2.53 km/s, which is over the single crystal's directions and weights the slowest waves most.", "Cahill's model gives 0.61 W/(m K) at 300 K for the conductivity that its lattice would have as a glass, which is roughly the least that it could have.", "In optB88-vdW it is a metal, whose electrons carry and scatter heat, so Slack's estimate is left out."]}, "run_times": {"this_calculation": ["The learned potential PET-OMat, finite-difference Hessian to precondition DFT's relaxation, 4 runs (8 atoms): 13 to 14 s each on 4 vCPUs (AMD EPYC), summing to 55 s.", "VASP, optB88-vdW relaxation in a fixed cell for the elastic constants, 4 runs (8 atoms, 12×12×12 k-mesh): from 12 min (3 steps) to 38 min (4 steps) on 16 vCPUs (AMD EPYC), summing to 94 min.", "Together these used 25 vCPU-hours."]}}